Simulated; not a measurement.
{"formula": "Zr2RhPd5", "space_group": "Pbam", "property": "electric field gradients and quadrupole couplings", "method": {"name": "r²SCAN", "program": "our DFT code", "known_error": "In our tests on 74 crystals, 83 quadrupole couplings of various elements lay typically 10% from the measured ones, and within 25% four times in five, though small ones can be far off."}, "notes": ["The gradients are for atoms at rest. Vzz is the tensor's principal value of largest size. A coupling is the size of eQVzz/h, for the isotope's tabulated quadrupole moment Q (Stone, IAEA, INDC(NDS)-0833, 2021). A site's number counts its element's sites in the structure's order."], "caution": "Some of these results are doubtful; see the notes after them.", "structure": {"cell": {"a": 5.666, "b": 11.325, "c": 3.95}, "sites": [["Zr", "4g", 0.2351, 0.1201, 0], ["Rh", "2b", 0, 0, 0.5], ["Pd", "2d", 0, 0.5, 0.5], ["Pd", "4g", 0.2423, 0.3734, 0], ["Pd", "4h", 0.0114, 0.7496, 0.5]], "relaxed_in": "r²SCAN", "starting_structure": "a calculated one from the Alexandria database"}, "values": {"sites": {"Zr": {"Vzz_1e21_V_per_m2": null}, "Rh": {"Vzz_1e21_V_per_m2": -8.99, "asymmetry": 0.1}, "Pd1": {"Vzz_1e21_V_per_m2": -8.56, "asymmetry": 0.12, "Vzz_axis": "at 45° to its shortest bond (to Pd)", "isotope": "105Pd", "quadrupole_coupling_size_MHz": 137, "highest_NQR_line_MHz": 40.9}, "Pd2": {"Vzz_1e21_V_per_m2": -8.5, "asymmetry": 0.02, "Vzz_axis": "along c", "isotope": "105Pd", "quadrupole_coupling_size_MHz": 136, "highest_NQR_line_MHz": 40.7}, "Pd3": {"Vzz_1e21_V_per_m2": -8.51, "asymmetry": 0.05, "Vzz_axis": "at 45° to its shortest bond (to Pd)", "isotope": "105Pd", "quadrupole_coupling_size_MHz": 136, "highest_NQR_line_MHz": 40.7}}}, "ground_state": {"method": "r²SCAN", "program": "our DFT code", "energy_above_hull_meV_per_atom": 0, "magnetic_order": "none"}, "notes_on_the_results": {"notes": ["In 10²¹ V/m², Vzz comes out as +0.18 (asymmetry 0.85) at Zr. That isn't given as a value, since it changes much with the k-points.", "By Löwdin's projections, Pd1's d orbitals hold 9.29 electrons, and dxy + dx²−y² − (dxz + dyz)/2 − dz² is −0.05, with z along the axis of Vzz; Pd2's d orbitals hold 9.29 electrons, and dxy + dx²−y² − (dxz + dyz)/2 − dz² is −0.05, with z along the axis of Vzz; Pd3's d orbitals hold 9.30 electrons, and dxy + dx²−y² − (dxz + dyz)/2 − dz² is −0.04, with z along the axis of Vzz. These counts move charge from anions to cations, so they compare only between sites with like neighbours, and to about 0.03 electron. A positive imbalance makes Vzz more positive, but uneven p orbitals, which aren't counted, often outweigh it.", "The gradient at Pd1, Pd2 and Pd3 is what is left of large parts that cancel. In our repeats of gradients over 0.3 × 10²¹ V/m² that passed our other checks, our DFT code's and VASP's sizes differed by over a quarter at 3 of 36 sites of Pd and 12 of 55 of Pt.", "At Rh, a coarser mesh of k-points may change the gradient by up to a quarter, or by 0.04 × 10²¹ V/m² where it is small.", "Where the asymmetry is near 1, Vzz's sign and axis say little."]}, "run_times": {"this_property": ["Our DFT code, r²SCAN single point with electric field gradients, 2 runs (16 atoms): 17 s (324 k-points) and 33 s (704 k-points) on 16 vCPUs (Intel Xeon).", "Our DFT code, r²SCAN single point (16 atoms, 324 k-points): 15 s on 16 vCPUs (AMD EPYC).", "Together these used 17 vCPU-minutes."]}}